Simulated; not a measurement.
{"property": "capture of carriers at a defect's level", "host": "monoclinic HfO₂", "formula": "HfO2", "space_group": "P2_1/c", "defect": "N on a site of O next to Sn on a site of Hf", "symbol": "N_O–Sn_Hf", "level": "(0/-1)", "lies_on": "site 1 of O's 2 kinds (4 Hf at a mean 2.20 Å in the crystal)", "method": "Every value is calculated by DFT, and not measured, in our plane-wave PAW DFT code. Each is under its method's name: the screened hybrid HSE06; DD-r²SCAN, which is r²SCAN with a share of 1/ε∞ = 0.22 of unscreened exact exchange; the middle-range hybrid HISS; or plain r²SCAN, whose gap is too narrow. The cell has 144 sites, on r²SCAN's lattice, with one mean-value k-point and smooth cutoffs centred on 510 eV (HSE06 and HISS) and 540 eV (DD-r²SCAN and r²SCAN). Each charge's start came from a search of many sites, shapes and spins in r²SCAN and HSE06, on an earlier build. HSE06 relaxed those starts. To find two states that a downhill path joins, one charge's structure is then given the other charge and relaxed. Each method relaxed both states at those spins, and followed each along the line through the minima, with closed shells kept unpolarised. Lower electronic states were searched for at both minima's structures, and not at the other points. The points take a looser SCF tolerance than the default, which moved a test's energy by under 0.2 meV. Where the carrier leaves its orbital on the defect, the difference of the two curves is extended as a straight line. Levels have Kumagai and Oba's correction (Phys. Rev. B 89, 195205), and count from that method's own band edges. The ions beyond the cell are added, as a second vibration that a point charge displaces, to the relaxation energies, Huang–Rhys factors, light, barriers and cross-sections. Cross-sections follow Alkauskas, Yan and Van de Walle (Phys. Rev. B 90, 075202), on each method's anharmonic curves. All take HSE06's electron–phonon coupling with the bands within 26 meV of the edge, uncorrected for the cell's charge, and a point charge's Sommerfeld factor at HSE06's harmonic mean mass. That analysis is by our own code. There is no spin–orbit coupling, dispersion term, vibrational entropy or narrowing of the gap by vibrations.", "lab_check": {"result": "This kind missed most of the marks that were set before it was compared with measurements. Only its levels passed. The figures are HSE06's, mostly for Si, Ge and GaN, and no gate oxide or silicon nitride was checked.", "levels": "Passed in HSE06 and DD-r²SCAN, and missed in the other two. 55 of 57 were found, and missed by 0.13 eV on average (10% of the gap), and by up to 0.67. DD-r²SCAN's missed by 0.13, HISS's by 0.18 and r²SCAN's by 0.28. Differences within a host missed by 0.14 eV, which is 90% of their mean size, though those over 0.2 eV had the right sign in 93% of pairs. The only three in oxides (Ga₂O₃ and ZnO) were all about 0.4 eV too shallow (34 to 71% of their depth). HSE06's gaps of GaN and AlN are 8% too narrow, and the other hybrids' 5 to 16% too wide. Oxides' gaps may be further off.", "relaxation_energies": "Missed. 20 were too large by 0.17 eV on average (53% of the measured mean), as an offset and not a factor, and the other hybrids' were larger still. In GaN about 0.07 eV of that comes from how the measured ones are defined. Changes within a host were good to 28%, and those over 0.1 eV had the right sign in 96% of pairs. Ten phonon energies were 37% too low, largely as they leave out the ions beyond the cell.", "light": "Missed. All 16 energies were too low, by 0.45 eV on average (17%; DD-r²SCAN's missed by 12% and HISS's by 11%) and by up to 1.3 in ZnO, though changes over 0.2 eV within a host all had the right sign. Ten widths in GaN were within 11% on average, but their order was unreliable.", "cross_sections": "Missed badly. 30 of 44 got a value. The 16 that release under three times their relaxation energy were off by a median factor of 10, and by up to 10⁵. The other 14 were off by a median factor of about 6,000, and by up to 10¹⁰ or more, nearly all too low, as were all 7 at attractive centres.", "barriers": "Missed. The cross-sections' own had a value for only 11, which missed by 0.02 eV on average, or as much as their size. Of the 16 classical barriers on the curves, 8 were under 0.1 eV, and the rest were 0.12 to 2.3 eV. So a high barrier or a small cross-section here doesn't show that the real capture is slow."}, "known_error": "A random sample, of 69 levels of 25 defects, was repeated in HSE06 in a cell about twice as large, at one k-point. In gaps over 2 eV the levels moved by 0.3% of the gap on average, the relaxation energies by 1.5% of their mean and the barriers by 5% of theirs. In narrower gaps those were 1.3%, 7% and 27%, the last mostly in a few cases. Cross-sections typically moved under twofold, but at worst by over 10⁵ (in Ge). By the later, fuller set of those repeats, about one in nine distances between the minima, and one in seven Huang–Rhys factors, moved by 10% or more. Searching 26 crossings in all coordinates changed their barriers by about 20% of their mean, and lowered 5 by over 0.1 eV. In a small cell, VASP's HSE06 repeated 172 sums of the two relaxation energies to 0.3% of their mean in the wider gaps, and to 0.5% in the narrower. In one more it ended in another electronic state, and was 55% higher. A barrier that rests on an extended curve is rough. Searching 61 defects again, with three times the random moves, found a lower state at 7 of their 183 stable charges (4%).", "definitions": "Q is the mass-weighted distance along the straight line from the higher charge's minimum (x = 0) to the lower's (x = 1). A charge's relaxation energy is its energy at the other's structure above its own minimum. Its phonon energy is from the cell's curvature along Q about that minimum, and its Huang–Rhys factor counts the phonons in its relaxation. A barrier on the curves is the least classical energy at which the two states meet, with the carrier at its band's edge. Tunnelling or a crossing off the line can make a real activation energy far lower, and a repulsive centre's field adds to it. Marcus's is (released − λ)²/4λ, for the mean relaxation energy λ, where the two are within twofold. A capture is inverted if it releases more than the final charge's relaxation energy. Light's energies are vertical ones, between the level and that band's edge. They're given where they lie in the gap and both charges keep the carrier on the defect, and don't show that it glows. A width is at half height, for a Gaussian. It takes one vibration along the line for all those in the cell, and so is narrower than they would give wherever soft and stiff ones both take part. A cross-section is for direct capture by many phonons alone, into one final structure, and is the coefficient over √(3kT/m), with the density-of-states mass. It leaves out capture through excited or hydrogen-like states, other vibrations, Auger capture and light, so a real one can be far larger. The carrier is taken to be in its band, though many oxides trap holes by themselves. A host's atom between the sites, with an empty site beside it, has sometimes just swung aside by about 1 Å, with its bonds whole. A small v is a vacancy.", "notes_with_values_in_HSE06_unless_they_name_another_method": ["In this host HSE06 traps a hole with no defect, about 0.11 eV from its band's edge. So a defect binds one only by as much as its level is deeper than that.", "Some of these results are doubtful; see the notes after them."], "band_gap_eV": {"HSE06": 5.72, "DD-r²SCAN": 6.58, "HISS": 6.58, "r²SCAN": 4.59}, "level_above_valence_band_eV": {"HSE06": 1.45, "DD-r²SCAN": 1.98, "HISS": 2.08, "r²SCAN": 0.78}, "distance_between_the_minima_u½Å": {"HSE06": 2.92, "DD-r²SCAN": 3.0, "HISS": 3.09, "r²SCAN": 2.7}, "longest_move_of_an_atom_Å": {"HSE06": 0.16, "DD-r²SCAN": 0.17, "HISS": 0.17, "r²SCAN": 0.14}, "part_of_each_relaxation_energy_from_ions_beyond_the_cell_eV": 0.28, "states": [{"charge": 0, "net_spin_μB": 1, "structure_in_HSE06": "One N lies on a 4-fold site of O, with 1 Sn at 2.06 Å, 3 Hf at 2.23 to 2.45 Å and 7 O at 2.60 to 2.87 Å. One Sn lies on a 7-fold site of Hf, with 6 O at 2.03 to 2.46 Å and 1 N at 2.06 Å. Those two atoms are 2.06 Å apart.", "relaxation_is_a_rough_one_from_an_extended_curve_in": "r²SCAN", "relaxation_energy_eV": {"HSE06": 1.09, "DD-r²SCAN": 1.18, "HISS": 1.27, "r²SCAN": 0.92}, "phonon_energy_meV": {"HSE06": 28, "DD-r²SCAN": 29, "HISS": 29, "r²SCAN": 28}, "Huang_Rhys_factor": {"HSE06": 32.0, "DD-r²SCAN": 35.0, "HISS": 38.0, "r²SCAN": 26.0}}, {"charge": -1, "net_spin_μB": 0, "structure_in_HSE06": "One N lies on a 4-fold site of O, with 1 Sn at 2.05 Å, 3 Hf at 2.15 to 2.22 Å and 4 O at 2.57 to 2.71 Å. One Sn lies on a 7-fold site of Hf, with 6 O at 2.04 to 2.55 Å and 1 N at 2.05 Å. Those two atoms are 2.05 Å apart.", "relaxation_energy_eV": {"HSE06": 1.26, "DD-r²SCAN": 1.33, "HISS": 1.4, "r²SCAN": 1.13}, "phonon_energy_meV": {"HSE06": 33, "DD-r²SCAN": 33, "HISS": 33, "r²SCAN": 32}, "Huang_Rhys_factor": {"HSE06": 33.0, "DD-r²SCAN": 35.0, "HISS": 37.0, "r²SCAN": 29.0}}], "electron_capture": {"reaction": "N_O–Sn_Hf(0) + e⁻ → N_O–Sn_Hf(-1)", "centre": "neutral", "energy_released_eV": {"HSE06": 4.27, "DD-r²SCAN": 4.6, "HISS": 4.5, "r²SCAN": 3.8}, "Marcus's_barrier_eV": {"HSE06": 2.03, "DD-r²SCAN": 2.22, "HISS": 1.88, "r²SCAN": 1.88}, "emitted_light_eV": {"HSE06": 3.01, "DD-r²SCAN": 3.27, "HISS": 3.1, "r²SCAN": 2.67}, "its_width_at_0_K_eV": {"HSE06": 0.55, "DD-r²SCAN": 0.56, "HISS": 0.57, "r²SCAN": 0.53}, "absorbed_light_that_frees_the_carrier_eV": {"HSE06": 5.37, "DD-r²SCAN": 5.78, "HISS": 5.76}, "doubts_on_the_cross_section": "In HSE06 the capture releases over three times its relaxation energy, where one vibration gives far too little, and other routes usually take over.", "direct_multiphonon_cross_section_at_300_K_cm²": {"HSE06": "under 1e-24", "DD-r²SCAN": "under 1e-24", "HISS": "under 1e-24", "r²SCAN": "under 1e-24"}, "in_HSE06": {"coupling_eV_per_u½Å": 0.0088, "coupling_taken_at": "N_O–Sn_Hf(-1)", "Sommerfeld_factor_at_300_K": 1.0}}, "hole_capture": {"reaction": "N_O–Sn_Hf(-1) + h⁺ → N_O–Sn_Hf(0)", "centre": "attractive", "energy_released_eV": {"HSE06": 1.45, "DD-r²SCAN": 1.98, "HISS": 2.08, "r²SCAN": 0.78}, "barrier_rests_on_an_extended_curve_in": "HSE06 and r²SCAN", "barrier_on_the_curves_eV": {"HSE06": 0.04, "r²SCAN": 0.01}, "Marcus's_barrier_eV": {"HSE06": 0.02, "DD-r²SCAN": 0.1, "HISS": 0.1, "r²SCAN": 0.01}, "emitted_light_eV": {"HSE06": 0.35, "DD-r²SCAN": 0.8, "HISS": 0.81}, "its_width_at_0_K_eV": {"DD-r²SCAN": 0.51, "HISS": 0.53}, "absorbed_light_that_frees_the_carrier_eV": {"HSE06": 2.71, "DD-r²SCAN": 3.31, "HISS": 3.48, "r²SCAN": 1.91}, "doubts_on_the_cross_section": "An attractive centre often captures much faster through its hydrogen-like states.", "direct_multiphonon_cross_section_at_300_K_cm²": {"HSE06": 2.9e-16, "DD-r²SCAN": 1.1e-17, "HISS": 1.4e-17, "r²SCAN": 4.9e-16}, "its_range_among_the_hybrids_in_decades": 1.4, "in_HSE06": {"coupling_eV_per_u½Å": 0.0012, "coupling_taken_at": "N_O–Sn_Hf(0)", "Sommerfeld_factor_at_300_K": 15.0, "coefficient_at_300_K_cm³_per_s": 1.9e-09, "cross_section_cm²": {"150 K": 4.8e-16, "450 K": 2.2e-16}, "its_activation_energy_near_300_K_eV": -0.02}}, "agreement_between_methods": {"the_level_lies": {"in the gap's lower half": "HSE06, DD-r²SCAN, HISS and r²SCAN"}, "the_lower_barrier_on_the_curves_is": {"the hole's": "HSE06, DD-r²SCAN, HISS and r²SCAN"}, "the_electron's_capture_is": {"inverted": "HSE06, DD-r²SCAN, HISS and r²SCAN"}, "the_hole's_capture_is": {"inverted": "HSE06, DD-r²SCAN and HISS", "not inverted": "r²SCAN"}, "range_of_λ_among_the_hybrids_as_percent_of_its_mean": 12}, "atoms_in_HSE06": {"orbital_that_takes_the_carrier": "By Löwdin's projections at x = 0.5 and one k-point, which can make like atoms differ, it has 62% on N1 (mostly p), 6% on Hf3 (mostly d) and 6% on O6 (mostly p), and 2% on the half of the atoms that is furthest from the defect.", "bonds_and_near_distances_that_change_most_Å_from_0_to_-1": ["Hf3–N1 2.447 → 2.189", "Hf4–O6 2.222 → 2.130", "O6–Sn1 2.465 → 2.547", "Hf2–N1 2.298 → 2.217", "Hf1–N1 2.226 → 2.147", "Hf3–O10 2.017 → 2.089"], "columns": "atom | place at x = 0, in Å from the defect's middle | move to x = 1, in Å | moments at x = 0 and 1, in μB | Bader charges likewise", "nearest_atoms": ["N1 | -0.31 -0.70 -0.69 | -0.10 0.03 -0.11 | 0.68 0.00 | -1.28 -1.73", "Sn1 | 0.31 0.70 0.69 | -0.02 -0.07 -0.07 | 0.02 0.00 | 2.56 2.52", "O1 | 1.37 2.23 -0.12 | 0.00 -0.03 -0.02 | 0.00 0.00 | -1.35 -1.35", "O2 | 2.04 -0.36 0.92 | -0.01 -0.02 0.00 | 0.01 0.00 | -1.35 -1.35", "O3 | 1.01 1.37 2.53 | -0.01 -0.02 -0.04 | 0.00 0.00 | -1.35 -1.35", "O4 | -1.28 1.82 1.55 | 0.00 -0.02 -0.02 | 0.00 0.00 | -1.39 -1.39", "Hf1 | -1.99 -1.85 0.20 | 0.04 0.03 -0.04 | 0.02 0.00 | 2.74 2.72", "O5 | -0.85 -0.85 1.86 | -0.01 0.00 0.00 | 0.02 0.00 | -1.39 -1.40", "Hf2 | 0.69 -2.28 -2.03 | -0.05 0.05 0.05 | 0.02 0.00 | 2.75 2.74", "Hf3 | -1.59 0.33 -2.50 | 0.07 -0.03 0.08 | 0.06 0.00 | 2.75 2.73", "O6 | -0.95 1.78 -1.13 | -0.04 0.14 -0.04 | 0.06 0.00 | -1.38 -1.39", "O8 | 0.00 -0.82 -3.41 | 0.03 -0.01 -0.05 | 0.02 0.00 | -1.41 -1.41", "O9 | -0.89 -3.40 -1.04 | -0.01 -0.03 0.01 | 0.01 0.00 | -1.41 -1.41", "Hf4 | -1.97 3.29 0.15 | 0.01 0.00 -0.01 | 0.00 0.00 | 2.78 2.77", "O10 | -3.29 1.40 -2.76 | 0.00 -0.01 0.04 | 0.01 0.00 | -1.35 -1.36"]}, "curves_in_HSE06": {"columns": "x | Q in u½Å | the cell's energy in eV above its own minimum, of N_O–Sn_Hf(0) | of N_O–Sn_Hf(-1). Brackets mark a point that the curve leaves out, as one charge's electrons are changing their state there or before it, and a dash one that wasn't obtained.", "points": ["-1.81 | -5.29 | 2.597 | 6.724", "-1.32 | -3.86 | 1.397 | 4.757", "-0.86 | -2.52 | 0.597 | 3.161", "-0.41 | -1.21 | 0.139 | 1.887", "0.00 | 0.00 | 0.000 | 0.977", "0.25 | 0.73 | 0.051 | 0.563", "0.50 | 1.46 | 0.204 | 0.256", "0.75 | 2.19 | 0.458 | 0.066", "1.00 | 2.92 | 0.810 | 0.000", "1.37 | 3.99 | (1.435) | 0.153", "1.72 | 5.02 | – | 0.619", "2.06 | 6.02 | – | 1.424", "2.40 | 7.01 | – | 2.631"]}, "host_crystal": {"primitive_cell_Å": ["5.1136 0.0000 -0.0068", "0.0000 5.1816 0.0000", "-0.8647 0.0000 5.2237"], "supercell_matrix": [[-1, 2, -1], [1, 2, 1], [2, -1, -1]], "nearest_image_Å": 12.4, "means_over_directions_in_r²SCAN": {"optical_permittivity": 4.55, "static_permittivity": 17.6, "mean_longitudinal_optical_phonon_meV": 83}, "masses_of_one_band_and_valley_in_HSE06": {"electron": {"density_of_states": 1.6, "harmonic_mean": 1.3}, "hole": {"density_of_states": 3.1, "harmonic_mean": 2.7}}}, "notes_on_the_results": {"notes_with_values_in_HSE06_unless_they_name_another_method": ["This N_O–Sn_Hf(0) lies 0.24 eV above the lowest that was found at that charge, which lies on site 2 of O's 2 kinds (3 Hf at a mean 2.08 Å in the crystal). The level between the two charges' lowest states, which needs a change of site, is at 1.69 eV from the valence band's edge.", "N_O–Sn_Hf(0) is never the lowest charge (a negative U), by at least 0.05 eV: +1 and -1 are equal at 1.73 eV from the valence band's edge, though their lowest states and its own aren't all on one kind of site."]}, "run_times": ["HSE06 relaxation and search for lower electronic states in our DFT code, 4 runs (144 atoms): 30 to 50 s each on one H100.", "HSE06 in our DFT code: both charges' relaxations, the points of both curves, and the searches for lower electronic states (144 atoms): 290 s on one H100.", "HSE06 relaxation of the perfect supercell, and band edges in the primitive cell, in our DFT code (144 atoms): 19 s on one H200.", "HSE06 electron–phonon couplings with the band edges in our DFT code (144 atoms): 179 s on one H100.", "DD-r²SCAN in our DFT code: both charges' relaxations, the points of both curves, and the searches for lower electronic states (144 atoms): 328 s on one H100.", "DD-r²SCAN relaxation of the perfect supercell, and band edges in the primitive cell, in our DFT code (144 atoms): 17 s on one H200.", "HISS in our DFT code: both charges' relaxations, the points of both curves, and the searches for lower electronic states (144 atoms): 330 s on one H100.", "HISS relaxation of the perfect supercell, and band edges in the primitive cell, in our DFT code (144 atoms): 49 s on one H200.", "r²SCAN in our DFT code: both charges' relaxations, the points of both curves, and the searches for lower electronic states (144 atoms): 1,268 s on 32 vCPUs (AMD EPYC 9755).", "r²SCAN relaxation of the perfect supercell, and band edges in the primitive cell, in our DFT code (144 atoms): 20 s on 32 vCPUs (AMD EPYC)."]}